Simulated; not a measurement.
{"formula": "Li2TlAlO4", "space_group": "I-42m", "property": "refractive index and optical absorption", "method": {"name": "r²SCAN by independent particles, moved to HSE06's gap, without excitons, local fields, phonons or spin–orbit coupling", "program": "dft", "known_error": "In our tests on 54 crystals with direct gaps over 1.2 eV, it missed the refractive index measured below the gap by 3% on average, while Abbe numbers were about a quarter too high, and absorption near the edge was often only half the measured."}, "notes": ["If p, d or f levels of Tl form a band edge, spin–orbit coupling mixes them, which can shrink the spread between polarisations.", "The onsets share the error of HSE06's gap. In our tests on 150 semiconductors to which it gave 1 to 4 eV, HSE06 missed the measured gap by 0.3 eV on average, and was up to about 1 eV too narrow in ionic ones.", "The remaining notes are on the crystal's structure and ground state.", "The gap in r²SCAN is typically 20 to 30% too narrow, by our tests."], "values": {"refractive_index_at_long_wavelengths": 1.91, "electronic_permittivity": 3.64, "refractive_index_at_589_nm": 1.98, "refractive_index_at_589_nm_by_polarisation": {"across c": 2.0, "along c": 1.94}, "birefringence_at_long_wavelengths": 0.061, "birefringence_at_589_nm": 0.059, "abbe_number": 15, "onset_of_direct_absorption_at_1_per_μm_eV": 3.11, "onset_above_band_gap_eV": 0.17, "onset_of_direct_absorption_at_10_per_μm_eV": 3.87, "direct_absorption_at_589_nm_per_μm": 0, "efficiency_of_an_ideal_solar_cell_0.5_μm_thick_by_direct_absorption_percent": 3.2}, "structure": {"cell": {"a": 4.655, "c": 8.484}, "sites": [["Li", "4d", 0, 0.5, 0.25], ["Tl", "2a", 0, 0, 0], ["Al", "2b", 0, 0, 0.5], ["O", "8i", 0.2148, 0.2148, 0.3743]], "relaxed_in": "r²SCAN", "starting_structure": "a calculated one from the Alexandria database"}, "ground_state": {"method": "r²SCAN", "program": "dft", "energy_above_hull_meV_per_atom": 37, "magnetic_order": "none"}, "notes_on_the_results": {"notes": ["Every transition is moved up by 1.04 eV, which makes the least direct gap 3.06 eV, as in HSE06. The band gap in HSE06 is 2.94 eV, and without phonons nothing is absorbed between the two.", "The transition across r²SCAN's least direct gap, at Γ, is allowed: its Kane energy 2|p|²/m is 1.38 eV, as a mean over polarisations (0.00 across c and 4.1 along c).", "Some polarisation reaches 1 per μm at 3.07 eV, and at 3.27 eV all of them do, a spread of 0.20 eV. By axis, it is first reached at 3.27 eV across c and 3.07 eV along c.", "Up to 10 eV, the mean ε₂, smoothed by 0.1 eV, has peaks of 6.1 at 5.1 eV and 0.98 at 7.2 eV.", "Sunlight (AM1.5G) offers 2.2 mA/cm² above the band gap of 2.94 eV, of which a film 500 nm thick on a mirror, with no reflection at its front, absorbs 1.3 by direct transitions. With only the radiative loss of a perfect absorber with that gap, a film's efficiency would be 3.2%."]}, "run_times": {"this_property": ["HSE06 single point with band energies (8 atoms, 5×5×5 k-mesh, bands at 5 k-points): 15 s on 16 vCPUs (Intel Xeon).", "r²SCAN single point with independent-particle optics (8 atoms, 200 k-points, 100-point k-mesh for the optics, 45 bands, k·p interpolation between the k-points): 36 s on 4 vCPUs (Intel Xeon).", "r²SCAN single point with independent-particle optics (8 atoms, 200 k-points, 1 k-point for the optics, 12 empty bands): 10 s on 4 vCPUs (Intel Xeon).", "Together these used 7.1 vCPU-minutes."]}}